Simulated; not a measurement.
{"material": "amorphous Sc₀.₅Si₀.₅O₁.₅N₀.₁₇ on 4H-SiC", "family": "amorphous insulators on GaN and silicon carbide", "design": {"channel": "4H-SiC", "host": "Sc", "guest": "Si", "share": 0.5, "nitrogen": 0.1}, "what": "one periodic stack of amorphous Sc₀.₅Si₀.₅O₁.₅N₀.₁₇ and 4H-SiC(0001), with two interfaces", "formula": "Sc20C120H24N8O70Si140", "method": "Quenched from the melt with the learned potential PET-MAD, and partly relaxed in r²SCAN with the channel's inner planes held. The barriers use this stack's line-up, HSE06 edges for the channel, and dielectric-dependent PBE0 edges for the vibrating glass. The channel is two mirrored halves, whose backs are capped with hydrogen and face each other across a gap.", "check_against_measurements": {"summary": "Barriers for holes were compared with 18 photoemission values from three groups, mostly of simple oxides on GaN. A change of insulator within one group's values was 0.63 eV off, against 1.03 eV for predicting no change, but among the metal oxides alone it was hardly better than predicting no change. Barriers for electrons failed the same check (1.6 eV off, no better than no change), and oxynitrides, the interface's own dipole and the other properties are unchecked.", "properties": {"barrier for holes": {"bar": "missed, with an error in a change of 0.63 eV, where 0.5 was allowed and predicting no change gives 1.03", "least_change_taken_as_resolved": "0.65 eV"}}, "failed": {"barrier for electrons": "an error in a change of 1.63 eV, against a bar of 0.50 and 1.60 for predicting no change"}}, "known_limit": "Against 12 measured cases on GaN and SiC, ten of this method's conduction edges were within about 0.8 eV, as often high as low. MgO's was about 3 eV too low, and that of an oxide of Al and Ti 1.5 eV too high. So a change in the barrier for electrons between insulators was no better than predicting none.", "caveats": ["By our own rule, a cell is partly crystallised if its cations' strongest Bragg peak is over half a perfect crystal's. Glassy ones have 0.15 to 0.4 of it, and some lie between.", "The hybrid's gaps of these glasses can miss those of real films by about 2 eV either way. Silica's is 9.9 eV against a measured 8.9 (Afanas'ev and Stesmans, 2000), and MgO's barriers on GaN are 2.3 eV for holes and 0.1 for electrons, against a measured 1.2 and 2.8 (Supardan and colleagues, 2019)."], "against_photoemission": "This very pair wasn't compared. In the check's SiO₂ on 4H-SiC, the insulator's conduction edge over the channel's valence edge is 0.13 eV above one group's measured value, and the barrier for holes is 0.88 eV above one group's measured value. Nitrogen moves the valence edge, and this design may miss by another amount.", "quench_ps": 13.8, "partly_crystallised": false, "strongest_bragg_peak_of_the_cations": 0.152, "barriers_ev": {"electrons": 1.511, "holes": 1.936}, "r2scan_gap_at_one_k_point_ev": 2.915, "largest_force_left_ev_angstrom": 0.071, "structure_from_learned_potential": {"lattice_angstrom": [[9.228, 5.328, 0.0], [-9.228, 5.328, 0.0], [0.0, 0.0, 45.547]], "sites_fractional": [["Si", 0.0014, 0.4987, 0.6022], ["Si", 0.1662, 0.8351, 0.6007], ["Si", 0.0029, 0.0013, 0.601], ["Si", 0.1665, 0.3341, 0.6015], ["Si", 0.3312, 0.6731, 0.6012], ["Si", 0.3331, 0.1668, 0.5996], ["Si", 0.496, 0.5023, 0.6017], ["Si", 0.6628, 0.8314, 0.6034], ["Si", 0.4996, 0.9993, 0.6003], ["Si", 0.6677, 0.3322, 0.6049], ["Si", 0.8339, 0.6678, 0.6021], ["Si", 0.8332, 0.164, 0.6024], ["C", 0.1641, 0.6678, 0.5879], ["C", 0.3332, 0.9994, 0.5868], ["C", 0.1669, 0.1681, 0.5868], ["C", 0.3317, 0.5043, 0.588], ["C", 0.5005, 0.8332, 0.5872], ["C", 0.502, 0.336, 0.5895], ["C", 0.6665, 0.6673, 0.5888], ["C", 0.8318, 0.9963, 0.5891], ["C", 0.6669, 0.1678, 0.5887], ["C", 0.8329, 0.4993, 0.5897], ["C", 0.9991, 0.8327, 0.5874], ["C", 0.998, 0.3321, 0.5878], ["Si", 0.1662, 0.6667, 0.5462], ["Si", 0.3331, 0.9995, 0.5458], ["Si", 0.1663, 0.1669, 0.5459], ["Si", 0.333, 0.501, 0.5465], ["Si", 0.5004, 0.833, 0.5461], ["Si", 0.501, 0.3341, 0.5469], ["Si", 0.6667, 0.6673, 0.5468], ["Si", 0.8327, 0.999, 0.5469], ["Si", 0.667, 0.1676, 0.5469], ["Si", 0.8328, 0.4993, 0.5472], ["Si", 0.9996, 0.833, 0.5461], ["Si", 0.9993, 0.3329, 0.5466], ["C", 0.1667, 0.5, 0.5327], ["C", 0.3333, 0.8333, 0.5327], ["C", 0.1667, 1.0, 0.5327], ["C", 0.3333, 0.3333, 0.5327], ["C", 0.5, 0.6667, 0.5327], ["C", 0.5, 0.1667, 0.5327], ["C", 0.6667, 0.5, 0.5327], ["C", 0.8333, 0.8333, 0.5327], ["C", 0.6667, 1.0, 0.5327], ["C", 0.8333, 0.3333, 0.5327], ["C", 0.0, 0.6667, 0.5327], ["C", 0.0, 0.1667, 0.5327], ["Si", 0.1667, 0.5, 0.4911], ["Si", 0.3333, 0.8333, 0.4911], ["Si", 0.1667, 1.0, 0.4911], ["Si", 0.3333, 0.3333, 0.4911], ["Si", 0.5, 0.6667, 0.4911], ["Si", 0.5, 0.1667, 0.4911], ["Si", 0.6667, 0.5, 0.4911], ["Si", 0.8333, 0.8333, 0.4911], ["Si", 0.6667, 1.0, 0.4911], ["Si", 0.8333, 0.3333, 0.4911], ["Si", 0.0, 0.6667, 0.4911], ["Si", 0.0, 0.1667, 0.4911], ["C", 0.1667, 0.6667, 0.4773], ["C", 0.3333, 0.0, 0.4773], ["C", 0.1667, 0.1667, 0.4773], ["C", 0.3333, 0.5, 0.4773], ["C", 0.5, 0.8333, 0.4773], ["C", 0.5, 0.3333, 0.4773], ["C", 0.6667, 0.6667, 0.4773], ["C", 0.8333, 0.0, 0.4773], ["C", 0.6667, 0.1667, 0.4773], ["C", 0.8333, 0.5, 0.4773], ["C", 0.0, 0.8333, 0.4773], ["C", 0.0, 0.3333, 0.4773], ["Si", 0.1667, 0.6667, 0.4358], ["Si", 0.3333, 0.0, 0.4358], ["Si", 0.1667, 0.1667, 0.4358], ["Si", 0.3333, 0.5, 0.4358], ["Si", 0.5, 0.8333, 0.4358], ["Si", 0.5, 0.3333, 0.4358], ["Si", 0.6667, 0.6667, 0.4358], ["Si", 0.8333, 0.0, 0.4358], ["Si", 0.6667, 0.1667, 0.4358], ["Si", 0.8333, 0.5, 0.4358], ["Si", 0.0, 0.8333, 0.4358], ["Si", 0.0, 0.3333, 0.4358], ["C", 1.0, 0.5, 0.4221], ["C", 0.1667, 0.8333, 0.4221], ["C", 0.0, 0.0, 0.4221], ["C", 0.1667, 0.3333, 0.4221], ["C", 0.3333, 0.6667, 0.4221], ["C", 0.3333, 0.1667, 0.4221], ["C", 0.5, 0.5, 0.4221], ["C", 0.6667, 0.8333, 0.4221], ["C", 0.5, 1.0, 0.4221], ["C", 0.6667, 0.3333, 0.4221], ["C", 0.8333, 0.6667, 0.4221], ["C", 0.8333, 0.1667, 0.4221], ["Si", 1.0, 0.5, 0.3805], ["Si", 0.1667, 0.8333, 0.3805], ["Si", 0.0, 0.0, 0.3805], ["Si", 0.1667, 0.3333, 0.3805], ["Si", 0.3333, 0.6667, 0.3805], ["Si", 0.3333, 0.1667, 0.3805], ["Si", 0.5, 0.5, 0.3805], ["Si", 0.6667, 0.8333, 0.3805], ["Si", 0.5, 1.0, 0.3805], ["Si", 0.6667, 0.3333, 0.3805], ["Si", 0.8333, 0.6667, 0.3805], ["Si", 0.8333, 0.1667, 0.3805], ["C", 0.1667, 0.6667, 0.3667], ["C", 0.3333, 0.0, 0.3667], ["C", 0.1667, 0.1667, 0.3667], ["C", 0.3333, 0.5, 0.3667], ["C", 0.5, 0.8333, 0.3667], ["C", 0.5, 0.3333, 0.3667], ["C", 0.6667, 0.6667, 0.3667], ["C", 0.8333, 0.0, 0.3667], ["C", 0.6667, 0.1667, 0.3667], ["C", 0.8333, 0.5, 0.3667], ["C", 0.0, 0.8333, 0.3667], ["C", 0.0, 0.3333, 0.3667], ["H", 0.1667, 0.6667, 0.3432], ["H", 0.3333, 0.0, 0.3432], ["H", 0.1667, 0.1667, 0.3432], ["H", 0.3333, 0.5, 0.3432], ["H", 0.5, 0.8333, 0.3432], ["H", 0.5, 0.3333, 0.3432], ["H", 0.6667, 0.6667, 0.3432], ["H", 0.8333, 0.0, 0.3432], ["H", 0.6667, 0.1667, 0.3432], ["H", 0.8333, 0.5, 0.3432], ["H", 0.0, 0.8333, 0.3432], ["H", 0.0, 0.3333, 0.3432], ["Si", 0.9957, 0.5035, 0.9993], ["Si", 0.1679, 0.836, 0.9984], ["Si", 0.0007, 0.0032, 0.9993], ["Si", 0.1669, 0.3352, 0.0014], ["Si", 0.3313, 0.6683, 0.0017], ["Si", 0.3335, 0.1668, 0.9977], ["Si", 0.4931, 0.5019, 0.9988], ["Si", 0.6669, 0.8381, 0.0003], ["Si", 0.5024, 0.0029, 0.0006], ["Si", 0.6681, 0.3387, 0.9996], ["Si", 0.8315, 0.668, 0.0011], ["Si", 0.8319, 0.1673, 0.0011], ["C", 0.1638, 0.6679, 0.0133], ["C", 0.3349, 0.0018, 0.0132], ["C", 0.1682, 0.1683, 0.0134], ["C", 0.3322, 0.5021, 0.0154], ["C", 0.4998, 0.8357, 0.0141], ["C", 0.4989, 0.3367, 0.012], ["C", 0.6632, 0.6684, 0.0125], ["C", 0.8336, 0.0015, 0.0145], ["C", 0.666, 0.1705, 0.014], ["C", 0.8321, 0.5025, 0.0149], ["C", 0.0001, 0.835, 0.013], ["C", 0.9984, 0.336, 0.0129], ["Si", 0.1657, 0.6669, 0.055], ["Si", 0.3336, 0.0004, 0.0548], ["Si", 0.1673, 0.1667, 0.0549], ["Si", 0.3334, 0.5001, 0.0559], ["Si", 0.5, 0.8339, 0.0556], ["Si", 0.4995, 0.3339, 0.0544], ["Si", 0.6657, 0.6668, 0.055], ["Si", 0.8336, 0.0001, 0.0555], ["Si", 0.6662, 0.1675, 0.0554], ["Si", 0.8333, 0.5004, 0.0557], ["Si", 0.0004, 0.8337, 0.0548], ["Si", 0.9996, 0.334, 0.0551], ["C", 0.1667, 0.5, 0.069], ["C", 0.3333, 0.8333, 0.069], ["C", 0.1667, 1.0, 0.069], ["C", 0.3333, 0.3333, 0.069], ["C", 0.5, 0.6667, 0.069], ["C", 0.5, 0.1667, 0.069], ["C", 0.6667, 0.5, 0.069], ["C", 0.8333, 0.8333, 0.069], ["C", 0.6667, 1.0, 0.069], ["C", 0.8333, 0.3333, 0.069], ["C", 0.0, 0.6667, 0.069], ["C", 0.0, 0.1667, 0.069], ["Si", 0.1667, 0.5, 0.1106], ["Si", 0.3333, 0.8333, 0.1106], ["Si", 0.1667, 1.0, 0.1106], ["Si", 0.3333, 0.3333, 0.1106], ["Si", 0.5, 0.6667, 0.1106], ["Si", 0.5, 0.1667, 0.1106], ["Si", 0.6667, 0.5, 0.1106], ["Si", 0.8333, 0.8333, 0.1106], ["Si", 0.6667, 1.0, 0.1106], ["Si", 0.8333, 0.3333, 0.1106], ["Si", 0.0, 0.6667, 0.1106], ["Si", 0.0, 0.1667, 0.1106], ["C", 0.1667, 0.6667, 0.1244], ["C", 0.3333, 0.0, 0.1244], ["C", 0.1667, 0.1667, 0.1244], ["C", 0.3333, 0.5, 0.1244], ["C", 0.5, 0.8333, 0.1244], ["C", 0.5, 0.3333, 0.1244], ["C", 0.6667, 0.6667, 0.1244], ["C", 0.8333, 0.0, 0.1244], ["C", 0.6667, 0.1667, 0.1244], ["C", 0.8333, 0.5, 0.1244], ["C", 0.0, 0.8333, 0.1244], ["C", 0.0, 0.3333, 0.1244], ["Si", 0.1667, 0.6667, 0.1659], ["Si", 0.3333, 0.0, 0.1659], ["Si", 0.1667, 0.1667, 0.1659], ["Si", 0.3333, 0.5, 0.1659], ["Si", 0.5, 0.8333, 0.1659], ["Si", 0.5, 0.3333, 0.1659], ["Si", 0.6667, 0.6667, 0.1659], ["Si", 0.8333, 0.0, 0.1659], ["Si", 0.6667, 0.1667, 0.1659], ["Si", 0.8333, 0.5, 0.1659], ["Si", 0.0, 0.8333, 0.1659], ["Si", 0.0, 0.3333, 0.1659], ["C", 1.0, 0.5, 0.1795], ["C", 0.1667, 0.8333, 0.1795], ["C", 0.0, 0.0, 0.1795], ["C", 0.1667, 0.3333, 0.1795], ["C", 0.3333, 0.6667, 0.1795], ["C", 0.3333, 0.1667, 0.1795], ["C", 0.5, 0.5, 0.1795], ["C", 0.6667, 0.8333, 0.1795], ["C", 0.5, 1.0, 0.1795], ["C", 0.6667, 0.3333, 0.1795], ["C", 0.8333, 0.6667, 0.1795], ["C", 0.8333, 0.1667, 0.1795], ["Si", 1.0, 0.5, 0.2211], ["Si", 0.1667, 0.8333, 0.2211], ["Si", 0.0, 0.0, 0.2211], ["Si", 0.1667, 0.3333, 0.2211], ["Si", 0.3333, 0.6667, 0.2211], ["Si", 0.3333, 0.1667, 0.2211], ["Si", 0.5, 0.5, 0.2211], ["Si", 0.6667, 0.8333, 0.2211], ["Si", 0.5, 1.0, 0.2211], ["Si", 0.6667, 0.3333, 0.2211], ["Si", 0.8333, 0.6667, 0.2211], ["Si", 0.8333, 0.1667, 0.2211], ["C", 0.1667, 0.6667, 0.235], ["C", 0.3333, 0.0, 0.235], ["C", 0.1667, 0.1667, 0.235], ["C", 0.3333, 0.5, 0.235], ["C", 0.5, 0.8333, 0.235], ["C", 0.5, 0.3333, 0.235], ["C", 0.6667, 0.6667, 0.235], ["C", 0.8333, 0.0, 0.235], ["C", 0.6667, 0.1667, 0.235], ["C", 0.8333, 0.5, 0.235], ["C", 0.0, 0.8333, 0.235], ["C", 0.0, 0.3333, 0.235], ["H", 0.1667, 0.6667, 0.2585], ["H", 0.3333, 0.0, 0.2585], ["H", 0.1667, 0.1667, 0.2585], ["H", 0.3333, 0.5, 0.2585], ["H", 0.5, 0.8333, 0.2585], ["H", 0.5, 0.3333, 0.2585], ["H", 0.6667, 0.6667, 0.2585], ["H", 0.8333, 0.0, 0.2585], ["H", 0.6667, 0.1667, 0.2585], ["H", 0.8333, 0.5, 0.2585], ["H", 0.0, 0.8333, 0.2585], ["H", 0.0, 0.3333, 0.2585], ["O", 0.2703, 0.8131, 0.6975], ["O", 0.3201, 0.4433, 0.8727], ["Sc", 0.3728, 0.042, 0.7093], ["O", 0.0738, 0.2268, 0.9039], ["Si", 0.4047, 0.8807, 0.8728], ["O", 0.4471, 0.6851, 0.681], ["O", 0.7315, 0.6423, 0.8053], ["Sc", 0.7745, 0.7486, 0.7268], ["O", 0.9186, 0.7851, 0.694], ["O", 0.4677, 0.9624, 0.7442], ["Si", 0.3141, 0.5069, 0.9516], ["N", 0.6458, 0.6004, 0.6851], ["O", 0.4023, 0.1738, 0.8595], ["O", 0.8399, 0.5109, 0.6817], ["Si", 0.162, 0.3945, 0.8922], ["O", 0.4912, 0.6405, 0.7894], ["O", 0.1888, 0.0958, 0.7875], ["O", 0.3673, 0.3918, 0.7072], ["N", 0.7219, 0.4161, 0.7857], ["Sc", 0.5484, 0.4776, 0.7796], ["Sc", 0.7697, 0.0504, 0.6806], ["O", 0.5747, 0.1265, 0.7932], ["O", 0.5445, 0.9812, 0.853], ["Si", 0.8282, 0.5065, 0.9484], ["Si", 0.2349, 0.2615, 0.7963], ["O", 0.2596, 0.8851, 0.8561], ["Sc", 0.61, 0.1839, 0.8453], ["O", 0.2536, 0.5044, 0.9191], ["O", 0.9854, 0.1411, 0.6843], ["Si", 0.7076, 0.3346, 0.6771], ["O", 0.8853, 0.8727, 0.9077], ["O", 0.1823, 0.8438, 0.9631], ["O", 0.1991, 0.5591, 0.8033], ["O", 0.7725, 0.9305, 0.7204], ["Sc", 0.0425, 0.0305, 0.7108], ["O", 0.9716, 0.5088, 0.9634], ["O", 0.5243, 0.0025, 0.9634], ["Sc", 0.151, 0.6447, 0.6704], ["O", 0.7329, 0.2583, 0.8798], ["N", 0.5591, 0.2929, 0.6985], ["Si", 0.4878, 0.8458, 0.6553], ["O", 0.5442, 0.9456, 0.686], ["O", 0.668, 0.8574, 0.9639], ["O", 0.1305, 0.48, 0.6928], ["Sc", 0.0483, 0.0389, 0.9227], ["O", 0.2201, 0.0125, 0.7375], ["Sc", 0.8551, 0.166, 0.8887], ["O", 0.1836, 0.3567, 0.9657], ["O", 0.3311, 0.7097, 0.6377], ["Si", 0.5141, 0.9625, 0.7788], ["O", 0.6117, 0.5334, 0.738], ["Si", 0.7861, 0.527, 0.8153], ["Si", 0.9928, 0.0681, 0.8327], ["Sc", 0.2015, 0.3868, 0.7267], ["O", 0.6903, 0.3607, 0.9638], ["O", 0.5478, 0.6486, 0.9048], ["O", 0.1682, 0.3362, 0.6365], ["Si", 0.8177, 0.6461, 0.6731], ["O", 0.5504, 0.6321, 0.848], ["O", 0.3195, 0.1446, 0.6351], ["Sc", 0.4706, 0.3929, 0.8515], ["O", 0.4073, 0.9299, 0.9054], ["N", 0.6301, 0.8158, 0.6424], ["O", 0.0019, 0.0086, 0.9643], ["Si", 0.676, 0.006, 0.9498], ["N", 0.0355, 0.413, 0.8734], ["O", 0.885, 0.9596, 0.8067], ["O", 0.2031, 0.0329, 0.6836], ["O", 0.709, 0.0224, 0.9161], ["Sc", 0.8649, 0.0574, 0.7627], ["O", 0.8115, 0.2755, 0.8208], ["Sc", 0.0156, 0.3192, 0.6626], ["O", 0.3026, 0.6151, 0.7466], ["Si", 0.7419, 0.2684, 0.7874], ["O", 0.1077, 0.8186, 0.7845], ["O", 0.1058, 0.0196, 0.8484], ["O", 0.6716, 0.3294, 0.6409], ["O", 0.8785, 0.0635, 0.8564], ["O", 0.3387, 0.1549, 0.9623], ["Sc", 0.4128, 0.7827, 0.7185], ["O", 0.8386, 0.1556, 0.6377], ["Sc", 0.1835, 0.7484, 0.8139], ["O", 0.6473, 0.9263, 0.781], ["Sc", 0.7401, 0.6966, 0.9228], ["N", 0.0992, 0.241, 0.819], ["O", 0.0192, 0.5029, 0.638], ["Sc", 0.8625, 0.471, 0.8765], ["N", 0.8146, 0.5423, 0.9135], ["Si", 0.4531, 0.6242, 0.8763], ["O", 0.4011, 0.3314, 0.8121], ["O", 0.7913, 0.2478, 0.6853], ["Sc", 0.3312, 0.9925, 0.938], ["Sc", 0.0315, 0.3885, 0.8281], ["O", 0.8369, 0.6781, 0.6382], ["O", 0.3693, 0.7137, 0.87], ["Si", 0.3194, 0.5606, 0.7794], ["Si", 0.1185, 0.9523, 0.7667], ["O", 0.4887, 0.5156, 0.6374], ["O", 0.0292, 0.9987, 0.6367], ["N", 0.2897, 0.3921, 0.7703], ["O", 0.6807, 0.4362, 0.8453], ["Si", 0.5354, 0.436, 0.7069], ["O", 0.8289, 0.225, 0.7648], ["O", 0.3297, 0.654, 0.9659], ["O", 0.2149, 0.0264, 0.9021], ["O", 0.4659, 0.5091, 0.9624], ["O", 0.0538, 0.1798, 0.7398], ["Si", 0.1773, 0.008, 0.6493], ["Si", 0.2418, 0.0293, 0.8667], ["O", 0.38, 0.8503, 0.7984], ["O", 0.9488, 0.5821, 0.8297], ["O", 0.8113, 0.1483, 0.9655], ["O", 0.496, 0.9827, 0.6359], ["Si", 0.5518, 0.6461, 0.6611], ["Sc", 0.6657, 0.7894, 0.814], ["O", 0.9553, 0.8987, 0.752], ["O", 0.8178, 0.6468, 0.9648], ["O", 0.1659, 0.8523, 0.6377]]}, "structure_after_r2scan": {"lattice_angstrom": [[9.228, 5.328, 0.0], [-9.228, 5.328, 0.0], [0.0, 0.0, 45.547]], "sites_fractional": [["Si", 0.0024, 0.4971, 0.6024], ["Si", 0.1668, 0.8338, 0.6005], ["Si", 0.0043, 0.0001, 0.601], ["Si", 0.1674, 0.3321, 0.6014], ["Si", 0.3318, 0.6713, 0.6012], ["Si", 0.3343, 0.166, 0.5996], ["Si", 0.497, 0.5007, 0.6016], ["Si", 0.6637, 0.8301, 0.6031], ["Si", 0.4999, 0.9979, 0.6004], ["Si", 0.669, 0.3311, 0.6046], ["Si", 0.8346, 0.6666, 0.6018], ["Si", 0.8337, 0.1622, 0.6024], ["C", 0.1649, 0.6664, 0.588], ["C", 0.3342, 0.9986, 0.5867], ["C", 0.168, 0.167, 0.5867], ["C", 0.3325, 0.5029, 0.5881], ["C", 0.5009, 0.8322, 0.5871], ["C", 0.503, 0.335, 0.5895], ["C", 0.6671, 0.6658, 0.5887], ["C", 0.8331, 0.9953, 0.5891], ["C", 0.6674, 0.1662, 0.5888], ["C", 0.8341, 0.4985, 0.5897], ["C", 0.9995, 0.8315, 0.5873], ["C", 0.9988, 0.3306, 0.5879], ["Si", 0.1662, 0.6664, 0.5463], ["Si", 0.3334, 0.9994, 0.5458], ["Si", 0.1664, 0.1667, 0.546], ["Si", 0.333, 0.5008, 0.5465], ["Si", 0.5004, 0.8327, 0.5461], ["Si", 0.5011, 0.3338, 0.547], ["Si", 0.6668, 0.667, 0.5468], ["Si", 0.833, 0.9987, 0.5469], ["Si", 0.6671, 0.1672, 0.5469], ["Si", 0.8332, 0.4992, 0.5472], ["Si", 0.9997, 0.8328, 0.5462], ["Si", 0.9993, 0.3326, 0.5467], ["C", 0.1667, 0.5, 0.5327], ["C", 0.3333, 0.8333, 0.5327], ["C", 0.1667, 1.0, 0.5327], ["C", 0.3333, 0.3333, 0.5327], ["C", 0.5, 0.6667, 0.5327], ["C", 0.5, 0.1667, 0.5327], ["C", 0.6667, 0.5, 0.5327], ["C", 0.8333, 0.8333, 0.5327], ["C", 0.6667, 1.0, 0.5327], ["C", 0.8333, 0.3333, 0.5327], ["C", 0.0, 0.6667, 0.5327], ["C", 0.0, 0.1667, 0.5327], ["Si", 0.1667, 0.5, 0.4911], ["Si", 0.3333, 0.8333, 0.4911], ["Si", 0.1667, 1.0, 0.4911], ["Si", 0.3333, 0.3333, 0.4911], ["Si", 0.5, 0.6667, 0.4911], ["Si", 0.5, 0.1667, 0.4911], ["Si", 0.6667, 0.5, 0.4911], ["Si", 0.8333, 0.8333, 0.4911], ["Si", 0.6667, 1.0, 0.4911], ["Si", 0.8333, 0.3333, 0.4911], ["Si", 0.0, 0.6667, 0.4911], ["Si", 0.0, 0.1667, 0.4911], ["C", 0.1667, 0.6667, 0.4773], ["C", 0.3333, 0.0, 0.4773], ["C", 0.1667, 0.1667, 0.4773], ["C", 0.3333, 0.5, 0.4773], ["C", 0.5, 0.8333, 0.4773], ["C", 0.5, 0.3333, 0.4773], ["C", 0.6667, 0.6667, 0.4773], ["C", 0.8333, 0.0, 0.4773], ["C", 0.6667, 0.1667, 0.4773], ["C", 0.8333, 0.5, 0.4773], ["C", 0.0, 0.8333, 0.4773], ["C", 0.0, 0.3333, 0.4773], ["Si", 0.1667, 0.6667, 0.4358], ["Si", 0.3333, 0.0, 0.4358], ["Si", 0.1667, 0.1667, 0.4358], ["Si", 0.3333, 0.5, 0.4358], ["Si", 0.5, 0.8333, 0.4358], ["Si", 0.5, 0.3333, 0.4358], ["Si", 0.6667, 0.6667, 0.4358], ["Si", 0.8333, 0.0, 0.4358], ["Si", 0.6667, 0.1667, 0.4358], ["Si", 0.8333, 0.5, 0.4358], ["Si", 0.0, 0.8333, 0.4358], ["Si", 0.0, 0.3333, 0.4358], ["C", 1.0, 0.5, 0.4221], ["C", 0.1667, 0.8333, 0.4221], ["C", 0.0, 0.0, 0.4221], ["C", 0.1667, 0.3333, 0.4221], ["C", 0.3333, 0.6667, 0.4221], ["C", 0.3333, 0.1667, 0.4221], ["C", 0.5, 0.5, 0.4221], ["C", 0.6667, 0.8333, 0.4221], ["C", 0.5, 1.0, 0.4221], ["C", 0.6667, 0.3333, 0.4221], ["C", 0.8333, 0.6667, 0.4221], ["C", 0.8333, 0.1667, 0.4221], ["Si", 1.0, 0.5, 0.3805], ["Si", 0.1667, 0.8333, 0.3805], ["Si", 0.0, 0.0, 0.3805], ["Si", 0.1667, 0.3333, 0.3805], ["Si", 0.3333, 0.6667, 0.3805], ["Si", 0.3333, 0.1667, 0.3805], ["Si", 0.5, 0.5, 0.3805], ["Si", 0.6667, 0.8333, 0.3805], ["Si", 0.5, 1.0, 0.3805], ["Si", 0.6667, 0.3333, 0.3805], ["Si", 0.8333, 0.6667, 0.3805], ["Si", 0.8333, 0.1667, 0.3805], ["C", 0.1667, 0.6667, 0.3667], ["C", 0.3333, 0.0, 0.3667], ["C", 0.1667, 0.1667, 0.3667], ["C", 0.3333, 0.5, 0.3667], ["C", 0.5, 0.8333, 0.3667], ["C", 0.5, 0.3333, 0.3667], ["C", 0.6667, 0.6667, 0.3667], ["C", 0.8333, 0.0, 0.3667], ["C", 0.6667, 0.1667, 0.3667], ["C", 0.8333, 0.5, 0.3667], ["C", 0.0, 0.8333, 0.3667], ["C", 0.0, 0.3333, 0.3667], ["H", 0.1667, 0.6667, 0.3432], ["H", 0.3333, 0.0, 0.3432], ["H", 0.1667, 0.1667, 0.3432], ["H", 0.3333, 0.5, 0.3432], ["H", 0.5, 0.8333, 0.3432], ["H", 0.5, 0.3333, 0.3432], ["H", 0.6667, 0.6667, 0.3432], ["H", 0.8333, 0.0, 0.3432], ["H", 0.6667, 0.1667, 0.3432], ["H", 0.8333, 0.5, 0.3432], ["H", 0.0, 0.8333, 0.3432], ["H", 0.0, 0.3333, 0.3432], ["Si", 0.9964, 0.5013, 0.9996], ["Si", 0.1677, 0.8338, 0.9983], ["Si", 0.9993, 0.001, 0.9997], ["Si", 0.1665, 0.3332, 0.0014], ["Si", 0.3311, 0.666, 0.0016], ["Si", 0.3317, 0.1635, 0.9971], ["Si", 0.4938, 0.4998, 0.9991], ["Si", 0.6672, 0.836, 0.0005], ["Si", 0.5033, 0.0011, 0.0007], ["Si", 0.6684, 0.3369, 0.9996], ["Si", 0.8322, 0.6663, 0.0009], ["Si", 0.8319, 0.1656, 0.0012], ["C", 0.1644, 0.6664, 0.0133], ["C", 0.3351, 0.0001, 0.0129], ["C", 0.1678, 0.1665, 0.0133], ["C", 0.3322, 0.5002, 0.0153], ["C", 0.4995, 0.8335, 0.014], ["C", 0.4983, 0.3337, 0.0116], ["C", 0.6641, 0.6666, 0.0124], ["C", 0.8331, 0.0, 0.0147], ["C", 0.6664, 0.1693, 0.0139], ["C", 0.8323, 0.5011, 0.0149], ["C", 0.0001, 0.8333, 0.0129], ["C", 0.9985, 0.3342, 0.013], ["Si", 0.1657, 0.6666, 0.055], ["Si", 0.3337, 0.0001, 0.0547], ["Si", 0.1673, 0.1665, 0.0548], ["Si", 0.3333, 0.4998, 0.0559], ["Si", 0.4998, 0.8334, 0.0555], ["Si", 0.4992, 0.3331, 0.0543], ["Si", 0.6659, 0.6665, 0.0549], ["Si", 0.8334, 0.9998, 0.0555], ["Si", 0.6662, 0.1673, 0.0553], ["Si", 0.8333, 0.5001, 0.0556], ["Si", 0.0003, 0.8332, 0.0548], ["Si", 0.9996, 0.3335, 0.0551], ["C", 0.1667, 0.5, 0.069], ["C", 0.3333, 0.8333, 0.069], ["C", 0.1667, 1.0, 0.069], ["C", 0.3333, 0.3333, 0.069], ["C", 0.5, 0.6667, 0.069], ["C", 0.5, 0.1667, 0.069], ["C", 0.6667, 0.5, 0.069], ["C", 0.8333, 0.8333, 0.069], ["C", 0.6667, 1.0, 0.069], ["C", 0.8333, 0.3333, 0.069], ["C", 0.0, 0.6667, 0.069], ["C", 0.0, 0.1667, 0.069], ["Si", 0.1667, 0.5, 0.1106], ["Si", 0.3333, 0.8333, 0.1106], ["Si", 0.1667, 1.0, 0.1106], ["Si", 0.3333, 0.3333, 0.1106], ["Si", 0.5, 0.6667, 0.1106], ["Si", 0.5, 0.1667, 0.1106], ["Si", 0.6667, 0.5, 0.1106], ["Si", 0.8333, 0.8333, 0.1106], ["Si", 0.6667, 1.0, 0.1106], ["Si", 0.8333, 0.3333, 0.1106], ["Si", 0.0, 0.6667, 0.1106], ["Si", 0.0, 0.1667, 0.1106], ["C", 0.1667, 0.6667, 0.1244], ["C", 0.3333, 0.0, 0.1244], ["C", 0.1667, 0.1667, 0.1244], ["C", 0.3333, 0.5, 0.1244], ["C", 0.5, 0.8333, 0.1244], ["C", 0.5, 0.3333, 0.1244], ["C", 0.6667, 0.6667, 0.1244], ["C", 0.8333, 0.0, 0.1244], ["C", 0.6667, 0.1667, 0.1244], ["C", 0.8333, 0.5, 0.1244], ["C", 0.0, 0.8333, 0.1244], ["C", 0.0, 0.3333, 0.1244], ["Si", 0.1667, 0.6667, 0.1659], ["Si", 0.3333, 0.0, 0.1659], ["Si", 0.1667, 0.1667, 0.1659], ["Si", 0.3333, 0.5, 0.1659], ["Si", 0.5, 0.8333, 0.1659], ["Si", 0.5, 0.3333, 0.1659], ["Si", 0.6667, 0.6667, 0.1659], ["Si", 0.8333, 0.0, 0.1659], ["Si", 0.6667, 0.1667, 0.1659], ["Si", 0.8333, 0.5, 0.1659], ["Si", 0.0, 0.8333, 0.1659], ["Si", 0.0, 0.3333, 0.1659], ["C", 1.0, 0.5, 0.1795], ["C", 0.1667, 0.8333, 0.1795], ["C", 0.0, 0.0, 0.1795], ["C", 0.1667, 0.3333, 0.1795], ["C", 0.3333, 0.6667, 0.1795], ["C", 0.3333, 0.1667, 0.1795], ["C", 0.5, 0.5, 0.1795], ["C", 0.6667, 0.8333, 0.1795], ["C", 0.5, 1.0, 0.1795], ["C", 0.6667, 0.3333, 0.1795], ["C", 0.8333, 0.6667, 0.1795], ["C", 0.8333, 0.1667, 0.1795], ["Si", 1.0, 0.5, 0.2211], ["Si", 0.1667, 0.8333, 0.2211], ["Si", 0.0, 0.0, 0.2211], ["Si", 0.1667, 0.3333, 0.2211], ["Si", 0.3333, 0.6667, 0.2211], ["Si", 0.3333, 0.1667, 0.2211], ["Si", 0.5, 0.5, 0.2211], ["Si", 0.6667, 0.8333, 0.2211], ["Si", 0.5, 1.0, 0.2211], ["Si", 0.6667, 0.3333, 0.2211], ["Si", 0.8333, 0.6667, 0.2211], ["Si", 0.8333, 0.1667, 0.2211], ["C", 0.1667, 0.6667, 0.235], ["C", 0.3333, 0.0, 0.235], ["C", 0.1667, 0.1667, 0.235], ["C", 0.3333, 0.5, 0.235], ["C", 0.5, 0.8333, 0.235], ["C", 0.5, 0.3333, 0.235], ["C", 0.6667, 0.6667, 0.235], ["C", 0.8333, 0.0, 0.235], ["C", 0.6667, 0.1667, 0.235], ["C", 0.8333, 0.5, 0.235], ["C", 0.0, 0.8333, 0.235], ["C", 0.0, 0.3333, 0.235], ["H", 0.1667, 0.6667, 0.2585], ["H", 0.3333, 0.0, 0.2585], ["H", 0.1667, 0.1667, 0.2585], ["H", 0.3333, 0.5, 0.2585], ["H", 0.5, 0.8333, 0.2585], ["H", 0.5, 0.3333, 0.2585], ["H", 0.6667, 0.6667, 0.2585], ["H", 0.8333, 0.0, 0.2585], ["H", 0.6667, 0.1667, 0.2585], ["H", 0.8333, 0.5, 0.2585], ["H", 0.0, 0.8333, 0.2585], ["H", 0.0, 0.3333, 0.2585], ["O", 0.2725, 0.804, 0.6977], ["O", 0.3336, 0.4345, 0.8727], ["Sc", 0.3789, 0.0331, 0.7081], ["O", 0.0883, 0.2203, 0.9041], ["Si", 0.413, 0.8691, 0.8733], ["O", 0.4498, 0.6818, 0.6808], ["O", 0.7433, 0.6326, 0.8051], ["Sc", 0.7793, 0.7428, 0.7269], ["O", 0.9227, 0.7822, 0.6936], ["O", 0.4777, 0.9531, 0.7445], ["Si", 0.3164, 0.5033, 0.9519], ["N", 0.6496, 0.598, 0.6849], ["O", 0.4132, 0.1644, 0.8594], ["O", 0.8436, 0.5087, 0.6813], ["Si", 0.1751, 0.3872, 0.892], ["O", 0.5028, 0.6305, 0.7893], ["O", 0.1988, 0.0876, 0.7864], ["O", 0.3722, 0.3899, 0.7067], ["N", 0.7303, 0.4051, 0.786], ["Sc", 0.5599, 0.4673, 0.7797], ["Sc", 0.7699, 0.0461, 0.6809], ["O", 0.5846, 0.1162, 0.7935], ["O", 0.5545, 0.9725, 0.8542], ["Si", 0.8309, 0.5018, 0.9485], ["Si", 0.2449, 0.252, 0.7962], ["O", 0.2702, 0.8757, 0.8563], ["Sc", 0.6229, 0.1742, 0.8453], ["O", 0.2668, 0.4993, 0.9185], ["O", 0.9832, 0.1313, 0.6843], ["Si", 0.7113, 0.332, 0.6765], ["O", 0.9053, 0.8784, 0.9081], ["O", 0.1816, 0.8399, 0.9628], ["O", 0.2113, 0.5502, 0.8037], ["O", 0.7744, 0.9218, 0.7208], ["Sc", 0.0472, 0.0229, 0.7102], ["O", 0.9734, 0.5044, 0.9636], ["O", 0.5267, 0.0009, 0.9632], ["Sc", 0.1519, 0.6355, 0.6708], ["O", 0.7483, 0.2515, 0.8795], ["N", 0.5631, 0.2893, 0.6978], ["Si", 0.4882, 0.842, 0.6553], ["O", 0.5428, 0.9421, 0.6861], ["O", 0.6686, 0.8546, 0.9641], ["O", 0.1333, 0.4719, 0.6931], ["Sc", 0.0694, 0.0391, 0.925], ["O", 0.229, 0.0034, 0.7367], ["Sc", 0.8673, 0.1553, 0.8893], ["O", 0.1831, 0.3542, 0.9656], ["O", 0.3319, 0.7063, 0.6379], ["Si", 0.5247, 0.9527, 0.779], ["O", 0.617, 0.5254, 0.7377], ["Si", 0.7974, 0.5175, 0.8153], ["Si", 0.0038, 0.0582, 0.8329], ["Sc", 0.2067, 0.3806, 0.7272], ["O", 0.6911, 0.3579, 0.9636], ["O", 0.5639, 0.6466, 0.9041], ["O", 0.1695, 0.3313, 0.6364], ["Si", 0.8211, 0.6437, 0.6726], ["O", 0.5624, 0.6221, 0.8475], ["O", 0.3222, 0.1441, 0.6351], ["Sc", 0.4817, 0.3819, 0.8514], ["O", 0.4099, 0.9103, 0.9063], ["N", 0.6308, 0.8128, 0.6422], ["O", 0.9954, 0.0032, 0.9647], ["Si", 0.679, 0.0029, 0.9498], ["N", 0.0484, 0.4052, 0.8732], ["O", 0.896, 0.9499, 0.8068], ["O", 0.2081, 0.028, 0.6833], ["O", 0.713, 0.0169, 0.9161], ["Sc", 0.875, 0.0487, 0.7632], ["O", 0.823, 0.2656, 0.8204], ["Sc", 0.0171, 0.3114, 0.6625], ["O", 0.3125, 0.6077, 0.7472], ["Si", 0.7513, 0.2583, 0.7874], ["O", 0.1196, 0.8105, 0.7838], ["O", 0.1171, 0.0088, 0.8481], ["O", 0.6756, 0.3276, 0.6406], ["O", 0.8893, 0.0544, 0.8564], ["O", 0.3297, 0.1452, 0.9615], ["Sc", 0.4166, 0.7746, 0.7188], ["O", 0.8391, 0.1515, 0.6377], ["Sc", 0.1944, 0.7399, 0.8137], ["O", 0.6584, 0.9175, 0.7815], ["Sc", 0.7572, 0.7011, 0.9224], ["N", 0.1103, 0.2307, 0.8192], ["O", 0.0216, 0.4981, 0.6382], ["Sc", 0.8748, 0.4639, 0.8768], ["N", 0.8236, 0.5382, 0.9132], ["Si", 0.4662, 0.6166, 0.8758], ["O", 0.412, 0.322, 0.8119], ["O", 0.7944, 0.2448, 0.6851], ["Sc", 0.338, 0.9831, 0.9382], ["Sc", 0.0425, 0.3788, 0.828], ["O", 0.8381, 0.6774, 0.638], ["O", 0.3793, 0.7027, 0.8692], ["Si", 0.331, 0.552, 0.7798], ["Si", 0.1282, 0.9433, 0.7659], ["O", 0.4909, 0.5137, 0.6375], ["O", 0.0331, 0.9984, 0.6367], ["N", 0.2974, 0.3829, 0.7704], ["O", 0.6928, 0.4279, 0.8453], ["Si", 0.5393, 0.4314, 0.7063], ["O", 0.8374, 0.2152, 0.7645], ["O", 0.3282, 0.6495, 0.9657], ["O", 0.2275, 0.0191, 0.902], ["O", 0.4666, 0.5053, 0.9627], ["O", 0.0616, 0.1717, 0.7395], ["Si", 0.1809, 0.0064, 0.649], ["Si", 0.2527, 0.02, 0.8667], ["O", 0.3914, 0.8396, 0.7986], ["O", 0.9605, 0.5733, 0.8292], ["O", 0.8118, 0.1461, 0.9655], ["O", 0.4968, 0.979, 0.636], ["Si", 0.5554, 0.6443, 0.661], ["Sc", 0.677, 0.7787, 0.814], ["O", 0.9641, 0.8908, 0.7515], ["O", 0.8207, 0.6435, 0.9643], ["O", 0.1685, 0.8511, 0.6374]]}, "definitions": "The barrier for holes is the channel's valence edge less the insulator's, and that for electrons is the insulator's conduction edge less the channel's. By our own rule, the glass's valence edge passes over one filled level for every 20 anions, which in oxides usually puts it 0.2 to 0.7 eV under the highest, and with nitrogen can put it further. Its conduction edge passes over up to as many empty levels that are spread over fewer than ten atoms.", "run_times": ["r²SCAN and HSE06 on the channel's crystal (8 atoms): 8 s on 16 vCPUs (Intel Xeon).", "melt, quench and vibrations of the glass with PET-MAD, 6 runs (112 atoms): 2,454 to 2,756 s each on 4 vCPUs (AMD EPYC).", "r²SCAN relaxation of the glass in the DFT code, 6 runs (112 atoms): 258 to 457 s each on 16 vCPUs (Intel Xeon).", "levels of the glass in the DFT code, once with HSE06 and twice with dielectric-dependent PBE0, 6 runs (112 atoms): 338 to 766 s each on 16 vCPUs (Intel Xeon).", "melt and quench of the insulator on the channel with PET-MAD, 10 runs (286 atoms): 580 to 1,514 s each on 16 vCPUs (AMD EPYC, Intel Xeon).", "r²SCAN relaxation of the stack in the DFT code, 10 runs (382 atoms): 245 to 644 s each on 16 vCPUs (Intel Xeon)."]}